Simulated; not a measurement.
{"formula": "Ti6InSb2", "space_group": "P-62m", "property": "electric field gradients and quadrupole couplings", "method": {"name": "r²SCAN", "program": "dft", "known_error": "In our tests on 74 crystals, 83 quadrupole couplings of various elements lay typically 10% from the measured ones, and within 25% four times in five, though small ones can be far off."}, "notes": ["The gradients are for atoms at rest. Vzz is the tensor's principal value of largest size. A coupling is the size of eQVzz/h, for the isotope's tabulated quadrupole moment Q (Stone, IAEA, INDC(NDS)-0833, 2021). A site's number counts its element's sites in the structure's order.", "Spin–orbit coupling is left out, which can move the gradients at and beside In and Sb. In our tests it moved some heavy elements' by next to nothing, and Bi's in Bi₂Se₃ by over half."], "caution": "Some of these results are doubtful; see the notes after them.", "structure": {"cell": {"a": 7.267, "c": 3.73}, "sites": [["Ti", "3f", 0.408, 0, 0], ["Ti", "3g", 0.7407, 0, 0.5], ["In", "1a", 0, 0, 0], ["Sb", "2d", "1/3", "2/3", 0.5]], "relaxed_in": "r²SCAN", "starting_structure": "a calculated one from the Open Quantum Materials Database"}, "values": {"sites": {"Ti1": {"Vzz_1e21_V_per_m2": -3.94, "asymmetry": 0.73, "isotope": "49Ti", "quadrupole_coupling_size_MHz": 23.5, "highest_NQR_line_MHz": 4.76}, "Ti2": {"Vzz_1e21_V_per_m2": -1.57, "asymmetry": 0.23, "isotope": "49Ti", "quadrupole_coupling_size_MHz": 9.37, "highest_NQR_line_MHz": 2.0}, "In": {"Vzz_1e21_V_per_m2": -4.9, "asymmetry": 0.0, "isotope": "115In", "quadrupole_coupling_size_MHz": 91.5, "highest_NQR_line_MHz": 15.3}, "Sb": {"Vzz_1e21_V_per_m2": 8.04, "asymmetry": 0.0, "Vzz_axis": "along c", "isotope": "121Sb", "quadrupole_coupling_size_MHz": 106, "highest_NQR_line_MHz": 31.7}}}, "ground_state": {"method": "r²SCAN", "program": "dft", "energy_above_hull_meV_per_atom": 95, "magnetic_order": "none"}, "notes_on_the_results": {"notes": ["By Löwdin's projections, Sb's p orbital along the axis of Vzz holds 1.26 electrons, and the two across it 1.32 each on average. These counts move charge from anions to cations, so they compare only between sites with like neighbours, and to about 0.03 electron. In our tests an imbalance of under 0.2 electron followed the gradient poorly.", "At Ti1, Ti2 and In, a coarser mesh of k-points may change the gradient by up to a quarter, or by 0.04 × 10²¹ V/m² where it is small."]}, "run_times": {"this_property": ["r²SCAN single point with electric field gradients (9 atoms, 3,168 k-points): 41 s on 16 vCPUs (Intel Xeon).", "r²SCAN single point with electric field gradients (9 atoms, 1,377 k-points): 66 s on 4 vCPUs (Intel Xeon).", "r²SCAN single point (9 atoms, 637 k-points): 50 s on 4 vCPUs (Intel Xeon).", "Together these used 19 vCPU-minutes."]}}